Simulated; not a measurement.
{"formula": "Ge3Sb2O9", "space_group": "P6_3/m", "property": "point defect", "of": {"defect": "Te on Sb's site"}, "method": {"name": "r²SCAN+rVV10 supercell at one k-point, searched from several starting structures in PBEsol, corrected for its size, and set against HSE06's band edges", "program": "VASP 6.6.1, with our DFT code for the band edges and the permittivity, and pydefect 0.10.1 for the correction"}, "notes": ["Charges from +1 to −3 were calculated, in a supercell of 84 atoms whose images lie 9.5 Å apart. There, at one mean-value k-point, away from Γ, VASP relaxed 14 defect structures with PBEsol, and then, with r²SCAN+rVV10, the best at each charge that the defect held. A relaxation stops, often at its first step in the second functional, once it is predicted to gain under 4 meV more in the first or 8 meV in the second, and that gain is counted. One that runs out of steps may have up to 50 meV left. The size correction (after Kumagai and Oba) uses a static permittivity of 6.8 to 9.0 by axis.", "Only the nearest neighbours are listed, so longer bonds may be left out.", "The remaining notes are on the crystal's structure and ground state.", "The gap in r²SCAN+rVV10 is typically 20 to 30% too narrow, by our tests."], "caution": "Some of these results are doubtful; see the notes after them.", "values": {"stable_charges": null, "transition_levels": null, "formation_energy_with_fermi_level_at_valence_band_top_eV": null, "formation_energy_with_fermi_level_in_mid_gap_eV": null}, "structure": {"cell": {"a": 7.061, "c": 9.54}, "sites": [["Ge", "6h", 0.0815, 0.29, 0.25], ["Sb", "4f", "1/3", "2/3", 0.5184], ["O", "6h", 0.2649, 0.1917, 0.25], ["O", "12i", 0.0976, 0.433, 0.0985]], "relaxed_in": "r²SCAN+rVV10", "starting_structure": "a measured one from the Crystallography Open Database"}, "ground_state": {"method": "r²SCAN+rVV10", "program": "our DFT code", "energy_above_hull_meV_per_atom": 54, "magnetic_order": "none"}, "notes_on_the_results": {"notes": ["The band edges are HSE06's, by our DFT code, 4.5 eV apart. Aligned by the mean electrostatic potential, HSE06's valence-band top lies 0.50 eV below r²SCAN+rVV10's, and its conduction-band bottom 0.37 eV above r²SCAN+rVV10's, whose gap is 3.60 eV with the supercell's settings. These values leave out spin–orbit coupling, which narrows the ground state's gap by 0.02 eV. Unless it is said below, a deep level stays put while those edges move, so its depth changes by that edge's shift.", "The defect's levels aren't settled, since at a charge of −2 and −3 the whole cell rearranged. Started from the same rearrangement, the perfect supercell gains nothing that matters in PBEsol, so the rearrangement is the defect's own, and reaches too far for this cell.", "The study goes on without counting those runs of the defect, so none of the numbers below is settled. That leaves no calculated state at a charge of −2 and −3, though one there may be stable. It may lie far lower, so any formation energy below may be far too high, and any charge beyond those that were calculated is a guess. As the Fermi level rises through the gap, the defect's charge goes from +1 to −1. (+1/−1) lies 2.80 eV above the valence-band top and 1.67 eV below the conduction-band bottom. It takes more than one electron at once (negative U), and there the charge 0 lies 0.48 eV higher. A missing state could only deepen the donor level.", "At a charge of +1, it has 3 O at 1.89 to 1.93 Å, where Sb had 3 O at 2.00 Å. At a charge of −1, it has 2 O at 2.00 Å, where Sb had 3 O at 2.00 Å (of which 1 O is now 2.71 Å away), and lies 0.5 Å off the site, and one O atom has moved 1.2 Å away from the defect's site.", "Formation energy, not settled: 1.73 eV with the Fermi level in mid-gap (−0.51 eV at the valence-band top and 0.62 eV at the conduction-band bottom), under the conditions of growth that favour the defect most, with chemical potentials, counted from the elements at 0 K, of 0.00 eV for Te and −0.35 eV for Sb, in equilibrium with elemental Te, solid Sb₂O₃ from the Materials Project and solid SbO₂ from the Materials Project. Where the energy is below zero, the defect would form until it had moved the Fermi level. These energies put the crystal 54 meV per atom above its competing phases of other formulas, so it is taken as level with them, which narrows the chemical potentials' range or fixes them.", "At a charge of −1 the defect can capture a hole from the valence-band top, which frees 2.32 eV. Its luminescence isn't settled, since its levels aren't, so these numbers are only for information. The atoms then move, by 12.2 amu^½ Å in mass-weighted distance, and give 1.27 eV to phonons, so the emission peaks at 1.05 eV. Of that relaxation, 0.27 eV is the correction for the cell's size, mostly for the ions' polarisation beyond it. The motion and its forces are only those within the cell. By the forces that set off that motion, the phonons' mean energy is 44 meV, and so the Huang–Rhys factor is 29. That makes the band 0.56 eV wide at half its height in the cold, and 0.67 eV at 300 K. The two states' parabolas cross 0.22 eV up, which is the classical barrier to capture without light. Any error in HSE06's gap passes into these energies. This capture is at the level (0/−1), 2.32 eV above the valence-band top and 2.15 eV below the conduction-band bottom. That isn't among the levels above, since the state at a charge of 0 misses being stable by 0.48 eV where it comes nearest. In that state, with one unpaired electron and 58% of the atoms' spin on one Te, it has 3 O at 1.97 to 2.13 Å, where Sb had 3 O at 2.00 Å.", "At a charge of 0, −1, −2 and −3 at least one starting structure didn't settle, or rearranged the whole cell, and is left out.", "These further numbers aren't settled. States at a charge of −2 and −3 aren't counted, since the whole cell rearranged. If they are counted, then by r²SCAN+rVV10's own states, at +1, 0, −1, −2 and −3, (−1/−3) lies 0.89 eV below the conduction-band bottom, and the uncounted state at a charge of −2 misses being stable by 0.27 eV."], "on_the_method": {"known_error": "Twenty donors' levels were 0.15 eV from measured ones on average, but the seven deeper than 0.1 eV were 0.4 off and the worst 1.4; formation energies were 0.5 eV off for Schottky and Frenkel pairs, nearly all in halides, and a like calculation of neutral oxygen vacancies was 0.8 eV off."}}, "run_times": {"this_property": ["Our DFT code, r²SCAN single point (28 atoms, 48 k-points): 13 s on 4 vCPUs (AMD EPYC).", "Our DFT code, r²SCAN single point (28 atoms, 108 k-points): 10 s on 16 vCPUs (AMD EPYC).", "Our DFT code, r²SCAN single point with band energies, 3 runs (28 atoms, 48 k-points): from 8 s (bands at 14 k-points) to 14 s (bands at 39 k-points) on 16 vCPUs (AMD EPYC), summing to 31 s.", "Our DFT code, HSE06 single point with band energies (28 atoms, 18 k-points, bands at 1 k-point): 85 s on 16 vCPUs (Intel Xeon).", "Our DFT code, r²SCAN single point with band energies (28 atoms, 48 k-points, bands at 4 k-points): 11 s on 4 vCPUs (AMD EPYC).", "Our DFT code, r²SCAN DFPT Γ-point phonons, permittivity and Born charges with their ground state (28 atoms, 48 k-points, further k-points of its own for the field's response): 7 s on one H100 GPU.", "pydefect, finite-size charge corrections, 17 runs: 2 to 3 s each on 4 vCPUs, summing to 40 s.", "Its runs, timed or not, include those on the perfect crystal, and any on an element, but not those behind its hull of competing phases."]}}